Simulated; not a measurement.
{"formula": "Zr2Ta3Si4", "space_group": "P2_1/c", "property": "plasma frequency and Fermi velocity", "method": {"name": "r²SCAN", "program": "The DFT code and BoltzTraP2 26.3.1", "known_error": "In our tests on 28 metals, its plasma frequencies missed the measured ones by 13% in the median and were mostly too high, most of all in the magnets Fe and FeSn, at 1.7 and 2.6 times the measured."}, "notes": ["BoltzTraP2 interpolated the bands from 1469 irreducible k-points. The sums over the Fermi surface are at 300 K, without spin–orbit coupling. The plasma frequency is Drude's, unscreened. All electrons are taken to have one mean free path λ, which isn't calculated. Correlations that make electrons heavier are left out."], "values": {"plasma_frequency_eV": 3.3, "rms_fermi_velocity_1e5_m_per_s": 4.9, "resistivity_times_mean_free_path_1e-16_ohm_m2": 23.0, "lowest_plasma_frequency_eV": 3.02, "highest_plasma_frequency_eV": 3.61, "resistivity_times_mean_free_path_along_best_axis_1e-16_ohm_m2": 19.6, "resistivity_times_mean_free_path_along_worst_axis_1e-16_ohm_m2": 26.7}, "structure": {"cell": {"a": 6.853, "b": 6.851, "c": 6.703, "beta": 109.27}, "sites": [["Zr", "4e", 0.3115, 0.1708, 0.4386], ["Ta", "2a", 0, 0, 0], ["Ta", "4e", 0.2481, 0.6767, 0.2537], ["Si", "4e", 0.0093, 0.1258, 0.629], ["Si", "4e", 0.4236, 0.5348, 0.6433]], "relaxed_in": "r²SCAN", "starting_structure": "a calculated one from the Alexandria database"}, "ground_state": {"method": "r²SCAN", "program": "dft", "energy_above_hull_meV_per_atom": 0, "magnetic_order": "none"}, "notes_on_the_results": {"notes": ["The plasma frequency is 3.61 eV along b, 3.25 at 4° from [10−1] and 3.02 at 3° from [101], with a root mean square of 3.30. On their own k-mesh, these sums have 0.29 states per eV and atom at the Fermi level.", "The resistivity times λ is 19.6 × 10⁻¹⁶ Ω m² along b, 24.0 at 5° from [10−1] and 26.7 at 6° from [101], with a harmonic mean of 23.0."]}, "run_times": {"this_property": ["r²SCAN single point with band energies, 8 runs (18 atoms, 150 k-points): from 18 s (bands at 75 k-points) to 45 s (bands at 735 k-points) on 16 vCPUs (AMD EPYC), summing to 4.0 min.", "BoltzTraP2, band interpolation and Boltzmann transport, 4 runs (18 atoms): from 3 s (6 bands, 75 irreducible k-points) to 9 s (7 bands, 1,469 irreducible k-points) on 4 vCPUs (AMD EPYC), summing to 19 s.", "Together these used 66 vCPU-minutes."]}}